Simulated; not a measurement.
{"formula": "Sc6PdBi2", "space_group": "P-62m", "property": "relaxed structure and formation energy", "method": {"name": "r²SCAN", "program": "dft", "known_error": "On compounds other than oxides and halides in our tests, it missed measured formation enthalpies by 0.06 eV per atom and volumes by 1.6% on average. Its competing phases and elements may have used any of our builds. Put on one zero, their energies agreed within 0.13 meV per atom in nine of ten, but about one magnetic run in fifty ended in another state."}, "notes": ["A learned potential took the relaxation's first steps, and DFT finished it. No distortion of lower symmetry was looked for, except any that an order of spins or orbitals brings, so the crystal may be unstable against one.", "The values with spin–orbit coupling rest on a further run, with no atom moved and the spins started along c. All the others leave it out. In our tests on four compounds of Pb, formation energies lay 0.12 eV per atom below measured enthalpies on average without the coupling, and 0.03 below with it.", "The hull is built from a list of measured and predicted phases of these elements, in the same method. Most of those were relaxed by a learned potential and then loosely by DFT, which in a few left the potential's cell as it was.", "In our tests the cohesive energies of 22 transition metals missed by 0.4 eV per atom on average, and a compound carries its elements' errors in proportion.", "Without spin–orbit coupling, which lowers free atoms of Tl, Pb, Bi and Po, the cohesive energy is too high.", "The states at the Fermi level are averaged over about 0.1 eV.", "A label such as Sc1 counts that element's sites, in the structure's order.", "The formation energy is relative to hcp Sc (ferromagnetic in r²SCAN, unlike the real metal; the moments lower that metal by about 40 meV per Sc atom), fcc Pd (ferromagnetic in r²SCAN, unlike the real metal; the moments lower that metal by about 10 meV per Pd atom) and rhombohedral Bi.", "Our list of phases has no other structure of this formula, so none was compared.", "r²SCAN can give a metal moments that are too large, or that the real one lacks, and can choose the wrong order."], "values": {"formation_energy_eV_per_atom": -0.637, "energy_above_hull_meV_per_atom": 23, "cohesive_energy_eV_per_atom": 4.29, "band_gap_eV": 0.0, "states_at_fermi_level_per_eV_per_atom": 0.7, "unenhanced_sommerfeld_coefficient_mJ_per_K2_per_mol_of_atoms": 1.65, "density_g_per_cm3": 6.23, "volume_Å3_per_atom": 23.51, "magnetic_order": "ferromagnetic", "kind_of_order_is_decided_in_this_method": true, "net_moment_μB_per_formula_unit": 4.5, "formation_energy_with_spin_orbit_eV_per_atom": -0.617, "band_gap_with_spin_orbit_eV": 0.0, "states_at_fermi_level_with_spin_orbit_per_eV_per_atom": 0.7, "dimensions_of_bonding": 3, "is_polar": false, "nearest_neighbours_Å": {"Sc–Pd": 2.73, "Sc–Bi": 3.06}, "neighbours": {"Sc1": "1 Pd at 3.12 Å, 4 Bi at 3.12 Å and 6 Sc (4 at 3.36 and 2 at 3.48 Å)", "Sc2": "2 Pd at 2.73 Å (93° apart), 2 Bi at 3.06 Å and 8 Sc (2 at 3.26, 4 at 3.36 and 2 at 3.48 Å)", "Pd": "9 Sc (6 at 2.73 and 3 at 3.12 Å) [tricapped trigonal prism]", "Bi": "9 Sc (3 at 3.06 and 6 at 3.12 Å)"}, "shortest_distances_of_other_pairs_Å": {"Pd–Pd": 3.96, "Bi–Bi": 3.96}, "lowest_mixture_of_other_formulas": [{"formula": "Sc2Bi", "space_group": "P4/nmm", "share_of_atoms": 0.667, "formation_energy_eV_per_atom": -0.66, "structure_is_by_analogy": true}, {"formula": "Sc2Pd", "space_group": "Fd-3m", "share_of_atoms": 0.333, "formation_energy_eV_per_atom": -0.662, "structure_is_from": "the Materials Project"}], "energy_above_that_mixture_meV_per_atom": 23}, "structure": {"cell": {"a": 7.859, "c": 3.956}, "sites": [["Sc", "3f", 0.3966, 0, 0], ["Sc", "3g", 0.7605, 0, 0.5], ["Pd", "1a", 0, 0, 0], ["Bi", "2d", "1/3", "2/3", 0.5]], "relaxed_in": "r²SCAN", "before_relaxation": {"source": "a calculated one from the Alexandria database", "space_group": "P-62m", "cell": {"a": 7.909, "c": 3.919}, "sites": [["Sc", "3f", 0.3895, 0, 0], ["Sc", "3g", 0.7578, 0, 0.5], ["Pd", "1a", 0, 0, 0], ["Bi", "2d", "1/3", "2/3", 0.5]]}}, "run_times": {"relaxation_and_ground_state": ["The learned potential PET-MAD, first guess at the structure, which DFT may not use (9 atoms): 14 s on 4 vCPUs (AMD EPYC).", "r²SCAN single point, 7 runs (9 atoms): from 13 s (250 k-points, light settings) to 60 s (250 k-points, spin-polarised, light settings) on 4 vCPUs (AMD EPYC), summing to 4.4 min.", "r²SCAN single point, 7 runs (spin-polarised): from 22 s (18 atoms, 5×5×5 k-mesh, light settings) to 1.7 min (18 atoms, 312 k-points) on 16 vCPUs, summing to 6.1 min.", "r²SCAN relaxation, 2 runs (spin-polarised, 5 steps): 23 s (9 atoms, 250 k-points) and 51 s (18 atoms, 84 k-points) on 16 vCPUs (AMD EPYC).", "r²SCAN single point (9 atoms, 250 k-points, spin-polarised, light settings): 7.8 min on 4 vCPUs (AMD EPYC).", "r²SCAN single point with band energies (9 atoms, 624 k-points, bands at 128 k-points, spin-polarised): 39 s on 16 vCPUs (AMD EPYC).", "r²SCAN single point with density of states (9 atoms, 128 k-points, 1,024-point k-mesh for the density of states, spin-polarised): 19 s on 16 vCPUs (AMD EPYC).", "r²SCAN+SOC single point with density of states (9 atoms, 128 k-points, 1,024-point k-mesh for the density of states): 45 s on 16 vCPUs (AMD EPYC).", "Together these used 3.2 vCPU-hours."]}}